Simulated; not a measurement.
{"formula": "Li2SnTeO6", "space_group": "Pnn2", "property": "lattice thermal conductivity", "of": {"temperature_K": 600}, "method": {"name": "the phonons' Boltzmann equation with three-phonon, four-phonon and isotope scattering, and wave-like tunnelling between branches, on forces from r²SCAN", "program": "The DFT code, phono3py 4.13 and FourPhonon 1.3, with our own scripts for the force constants", "known_error": "In our tests near 300 K, some in PBEsol, crystals that were too anharmonic for this method or had imaginary modes came out at 0.3 to 4 times the measured value."}, "notes": ["An element's sites are numbered in the order in which the structure lists them.", "Wavevectors q are in the reciprocal axes of the conventional cell.", "The values leave out spin–orbit coupling.", "The remaining notes are on the crystal's structure and ground state.", "The gap in r²SCAN is typically 20 to 30% too narrow, by our tests."], "caution": "Some of these results are doubtful; see the notes after them.", "structure": {"cell": {"a": 4.915, "b": 5.208, "c": 8.541}, "sites": [["Li", "2a", 0, 0, 0], ["Li", "2b", 0, 0.5, 0.3814], ["Sn", "2a", 0, 0, 0.5929], ["Te", "2b", 0, 0.5, 0.7837], ["O", "4c", 0.208, 0.1886, 0.7765], ["O", "4c", 0.2069, 0.6615, 0.6152], ["O", "4c", 0.266, 0.1601, 0.4362]], "relaxed_in": "r²SCAN", "starting_structure": "a measured one from the Crystallography Open Database"}, "values": {"conductivity_W_per_m_K": null}, "ground_state": {"method": "r²SCAN", "program": "dft", "energy_above_hull_meV_per_atom": 0, "magnetic_order": "none"}, "notes_on_the_results": {"notes": ["The conductivity isn't settled, since at 600 K the calculated widths of its phonons are on average 12.4% of their frequencies, and we trust this perturbation theory only up to 8%. Without four-phonon scattering, whose calculated rates are unsure once they are so high, the mean width would be 5.9%. The fitted force constants give no imaginary phonon.", "The solution itself came to 1.73 W/(m K), as a mean over directions. That and the figures below may be far off, and count as no values. In our tests, crystals that were too anharmonic mostly came out at 0.4 to 0.9 times their measured conductivities, but CuI at 4 times. The force constants were fitted to the forces in 70 randomly displaced supercells, with Born charges found by perturbation theory with r²SCAN.", "By direction, the solution came to 1.61 W/(m K) along a, 1.68 along b and 1.91 along c.", "The heat capacity is 3.47 MJ/(m³ K). In displacements as large as classical thermal motion's, the cubic forces are 21% of the harmonic ones. The strongest bonds set that figure, which says little of a loosely held atom. Over all the modes, most of which carry little heat, the phonons' widths are on average 12.4% of their frequencies, and would be 5.9% without four-phonon scattering. Four-phonon collisions make 30% of the scattering of those that carry the heat.", "Half of the heat is carried by phonons below 59 cm⁻¹, and nine tenths below 245, in a spectrum that reaches 784. Half is carried by free paths of over 9.0 nm, in modes that hold 0.44% of the heat capacity. Half is carried by phonons that are faster than 2.9 km/s, and half by those that live longer than 2.4 ps. These medians follow whichever modes still carry the heat, so more scattering can raise them.", "By frequency, in steps of 50 cm⁻¹ from zero, the shares of the heat are 41, 38, 8, 1, 2, 2, 1, 1, 1 and 2%, with 4% above 500. By branch, counted from the lowest at each wavevector, the first 6 carry 29, 29, 18, 5, 5 and 1%, and the other 54 together 13%.", "These are the 8 modes with the largest shares of the heat on this mesh of 315 wavevectors, each with its number of equivalent wavevectors, its frequency, speed and lifetime, and their joint share: branch 2 at q = (0, 0, 1/5), ×2, 30 cm⁻¹, 3.7 km/s, 19 ps, 5.5%; branch 1 at q = (1/9, 0, 1/5), ×4, 31 cm⁻¹, 2.9 km/s, 16 ps, 4.8%; branch 2 at q = (1/9, 0, 0), ×2, 28 cm⁻¹, 3.7 km/s, 16 ps, 4.1%; branch 3 at q = (0, 0, 1/5), ×2, 48 cm⁻¹, 6.1 km/s, 5.4 ps, 4.1%; branch 1 at q = (1/9, 1/7, 0), ×4, 41 cm⁻¹, 3.4 km/s, 7.8 ps, 3.6%; branch 3 at q = (1/9, 0, 1/5), ×4, 65 cm⁻¹, 5.3 km/s, 2.4 ps, 2.5%; branch 2 at q = (0, 1/7, 1/5), ×4, 43 cm⁻¹, 3.4 km/s, 5.3 ps, 2.4%; branch 3 at q = (1/9, 0, 0), ×2, 38 cm⁻¹, 4.8 km/s, 5.2 ps, 2.3%. The modes nearest Γ also stand for the longer waves that the mesh misses, so their shares, and those of the lowest frequencies, depend on the mesh. The four-phonon rates are sampled at random, so the lifetime and share of a mode that is scattered mostly that way can be far off.", "It would be 29% higher without four-phonon scattering, the same with one isotope of each element, and the same by relaxation times, which treat every collision as resisting the flow. Tunnelling between modes gives 42% of it, or 0.72 W/(m K), which is left out of the shares of the heat above. Our own correction for the longest sound waves, which phono3py's mesh samples poorly, gives 11% of the conductivity. In grains of 100 nm, whose walls scatter every phonon, it is 1.58 W/(m K), or 91% as much. That includes 0.72 W/(m K) of tunnelling, which was calculated again with the walls' scattering added to the modes' widths. Of the heat in those grains, tunnelling aside, half is carried below 63 cm⁻¹ and nine tenths below 282, and the lowest three branches carry 72%. With tunnelling, the conductivity within such a grain is 1.46 W/(m K) along a, 1.59 along b and 1.68 along c. Tunnelling isn't calculated again for the mean values without four-phonon scattering and with one isotope of each element, but is held at 0.72 W/(m K).", "By the fitted force constants, the lowest optical mode at Γ is 78 cm⁻¹, moving the atoms mostly along a, with 47% of its kinetic energy on O (29% on O3), 27% on Sn and 24% on Te; and the lowest mode of the waves that double the cell, at q = (0, 0, 1/2), is 62 cm⁻¹, with 35% of its kinetic energy on Te, 31% on Sn and 30% on O (10% on O1 and 10% on O3). A mode can be low because its atoms are heavy, so these shares needn't show which atom is held most loosely.", "At 600 K its phonons are strongly damped. Heat then also shifts their frequencies, which is left out, and can change the value by a third or more.", "A separate calculation of its harmonic spectrum, by frozen waves, found no imaginary mode at its own wavevectors.", "The remaining notes are on the crystal's structure and ground state.", "The crystal's relaxation moved far from the starting structure."]}, "run_times": {"this_property": ["Drawing of randomly displaced supercells: 3 s on 4 vCPUs (AMD EPYC).", "r²SCAN single point, 72 runs: from 7 s (100 atoms, 4 k-points) to 21 s (100 atoms, 2×2×2 k-mesh) on 16 vCPUs (AMD EPYC), summing to 14 min.", "r²SCAN single point, 2 runs (60 atoms, 6 k-points): 17 s each on 4 vCPUs (AMD EPYC).", "r²SCAN DFPT permittivity and Born charges with their ground state (20 atoms, 48 k-points, further k-points of its own for the field's response): 14 s on 16 vCPUs (AMD EPYC).", "phono3py and FourPhonon, phonon Boltzmann transport with three-phonon scattering and randomly sampled four-phonon processes, after a fit of force constants to given forces (20 atoms, 315 three-phonon q-points): 6.0 min on 16 vCPUs (AMD EPYC).", "Together these used 5.5 vCPU-hours."]}}